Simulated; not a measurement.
{"material": "amorphous Si₅₁B₂₇Ge₂₂ oxide", "family": "silicate glasses and oxynitrides", "design": {"base": "Si", "second": "B", "second_percent": 27, "third": "Ge", "third_percent": 22, "fourth": null, "fourth_percent": 0, "nitrogen": 0}, "nominal_atomic_percent": {"B": 9.42, "Ge": 7.68, "O": 65.1, "Si": 17.8}, "method": "One cell of this glass, which learned potentials quenched from the melt and DFT then relaxed. One cell's values scatter about the glass's. Springs kept the hot anions from pairing. So fast a quench leaves more disorder than a real glass has, and the composition may really crystallise or unmix. VASP then calculated the cells in r²SCAN+rVV10 at one k-point, without spin. A cell counts as relaxed if no force is over 0.15 eV/Å. A learned potential proposes how the ions follow a strain or a field, and directions in which it slides are pinned. That can leave one cell's modulus a fifth too high. The moduli are Voigt's averages, an upper bound. Neighbours are counted within 1.32 times the cation's usual distance to its three nearest anions, and their means are over the cations. The mean bond length averages each kind of bond's median. The formation energy is from the elements' crystals and molecules, whose runs had their own cutoff and k-meshes, with no correction. The electrons' responses are plain r²SCAN's. The spectrum is of independent electrons on a finer mesh, with the empty bands raised by HSE06's shift. Tauc's line is fitted where α is 30,000 to 100,000 per cm, and no gap is given where it ends well below the cells' lowest transitions. The index is at 633 nm, from ε∞ in a finite field, with that spectrum's dispersion.", "check_against_measurements": {"summary": "Against measurements on dense films and bulk glasses of oxides and oxynitrides, this method's mean error, and its root-mean-square error in a change, were: density 1% low and 5% (45 cases); Young's modulus 18% low and 21% (29 cases); index 1% high and 3% (34 cases); dielectric constant κ 3% low and 37% (76 cases); Tauc gap 13% low and 23% (31 cases, and 1 with no value). Over amorphous materials of all sorts, they were 1% high and 2% for 50 bond lengths, and 1% high and 13% for 53 coordination numbers. No formation energy or thermal conductivity was compared.", "properties": {"density": {"bar": "met", "least_change_taken_as_resolved": "12%"}, "Young's modulus": {"bar": "missed, with an error in a change of 21% (23% among films), against a bar of 11% and 64% for predicting no change", "least_change_taken_as_resolved": "26%"}, "refractive index": {"bar": "missed, with an error in a change of 4.1% among films, against a bar of 3.5% and 19% for predicting no change", "least_change_taken_as_resolved": "7%"}, "dielectric constant κ": {"bar": "missed, with an error in a change of 37% (45% among films), against a bar of 15% and 90% for predicting no change", "least_change_taken_as_resolved": "57%"}, "Tauc gap": {"bar": "missed, with an error in a change of 23%, against a bar of 9% and 39% for predicting no change", "least_change_taken_as_resolved": "26%"}, "mean bond length": {"bar": "missed, with an error in a change of 2.7% among films, against a bar of 2% and 22% for predicting no change", "least_change_taken_as_resolved": "4%"}, "mean coordination number": {"bar": "missed, with an error in a change of 13% (15% among films), against a bar of 10% and 69% for predicting no change", "least_change_taken_as_resolved": "17%"}}}, "atoms_in_the_cell": {"B": 10, "Ge": 8, "O": 67, "Si": 18}, "density_g_per_cm3": 2.575, "youngs_modulus_gpa": 49.806, "mean_coordination": 3.722, "mean_bond_length_angstrom": 1.591, "formation_energy_ev_per_atom": -2.578, "bulk_modulus_gpa": 31.214, "shear_modulus_gpa": 20.18, "failures": [], "structure_from_the_learned_potential": {"cubic_cell_side_angstrom": 11.341, "positions_angstrom": {"B": [[2.578, 2.354, 9.103], [3.66, 1.368, 5.709], [0.49, 3.774, 4.55], [10.316, 2.719, 6.27], [6.806, 3.548, 6.84], [0.273, 11.311, 4.08], [8.09, 1.947, 5.495], [4.845, 0.745, 3.468], [0.202, 7.238, 3.918], [3.834, 8.85, 8.875]], "Ge": [[4.109, 0.149, 9.752], [6.422, 10.108, 4.621], [4.085, 4.777, 0.949], [7.957, 5.878, 7.342], [10.441, 0.468, 10.179], [3.94, 1.703, 1.022], [2.605, 8.236, 4.319], [5.871, 10.239, 7.644]], "O": [[0.159, 8.819, 9.651], [10.639, 6.947, 4.91], [3.766, 2.7, 5.919], [10.663, 8.679, 7.115], [10.777, 4.642, 9.649], [4.734, 9.359, 0.85], [4.738, 0.57, 11.315], [4.007, 3.226, 0.202], [4.004, 0.811, 4.528], [10.599, 6.82, 11.113], [8.932, 8.385, 9.802], [3.375, 7.598, 9.125], [0.922, 6.584, 6.955], [5.49, 0.255, 8.68], [2.242, 1.501, 1.34], [4.595, 9.045, 7.757], [10.922, 3.188, 7.39], [2.635, 1.085, 9.597], [0.305, 0.217, 0.081], [6.922, 2.567, 5.892], [1.418, 3.041, 9.171], [8.914, 11.303, 10.863], [3.147, 5.028, 7.067], [5.597, 4.034, 7.226], [1.257, 4.532, 5.368], [0.54, 0.136, 2.761], [3.446, 8.394, 2.826], [1.483, 10.01, 7.498], [10.684, 11.018, 8.626], [6.109, 10.98, 6.1], [2.569, 7.852, 0.374], [9.171, 1.985, 6.33], [1.589, 6.009, 10.137], [2.746, 5.096, 2.049], [3.499, 9.853, 9.741], [4.105, 5.89, 10.957], [9.083, 11.296, 2.148], [6.041, 8.459, 4.927], [0.528, 6.371, 2.915], [1.224, 11.269, 5.051], [6.968, 6.266, 5.971], [10.332, 11.251, 4.506], [7.324, 9.345, 8.016], [7.926, 4.144, 7.379], [6.209, 7.305, 1.277], [6.303, 8.52, 10.285], [7.503, 6.505, 3.367], [0.429, 4.756, 0.807], [5.655, 10.985, 3.322], [10.835, 2.966, 5.022], [7.256, 6.708, 8.687], [9.628, 6.286, 7.205], [2.289, 10.25, 1.282], [4.838, 1.709, 2.505], [0.876, 8.439, 4.026], [5.665, 4.832, 1.72], [10.293, 2.134, 9.786], [0.69, 3.774, 3.2], [2.784, 6.683, 5.073], [8.102, 10.011, 4.216], [8.086, 1.286, 4.297], [10.023, 9.229, 0.639], [7.399, 9.67, 1.01], [3.697, 2.902, 8.555], [5.196, 6.351, 3.771], [3.109, 0.53, 6.664], [3.082, 9.479, 5.434]], "Si": [[0.073, 9.622, 8.217], [6.176, 8.732, 0.547], [10.297, 8.319, 10.652], [1.304, 0.183, 1.348], [10.793, 7.162, 6.534], [11.167, 3.222, 8.981], [7.462, 8.231, 9.191], [4.027, 3.681, 7.185], [2.031, 5.72, 6.13], [6.478, 6.935, 4.625], [1.128, 5.006, 2.243], [2.901, 6.863, 10.478], [0.179, 5.547, 10.76], [3.242, 8.967, 1.324], [6.162, 6.194, 2.435], [2.184, 10.617, 6.163], [8.849, 10.364, 0.85], [8.918, 11.33, 3.753]]}}, "structure_relaxed_by_dft": {"cubic_cell_side_angstrom": 11.348, "positions_angstrom": {"B": [[2.581, 2.371, 9.121], [3.663, 1.374, 5.729], [0.512, 3.769, 4.569], [10.337, 2.701, 6.28], [6.821, 3.55, 6.839], [0.283, 11.303, 4.099], [8.1, 1.921, 5.513], [4.832, 0.749, 3.47], [0.213, 7.259, 3.905], [3.823, 8.86, 8.865]], "Ge": [[4.112, 0.152, 9.752], [6.41, 10.11, 4.609], [4.091, 4.79, 0.932], [7.969, 5.893, 7.34], [10.446, 0.466, 10.194], [3.929, 1.71, 1.009], [2.62, 8.248, 4.311], [5.876, 10.24, 7.639]], "O": [[0.157, 8.811, 9.659], [10.659, 6.982, 4.907], [3.761, 2.708, 5.945], [10.67, 8.702, 7.115], [10.773, 4.643, 9.661], [4.728, 9.385, 0.833], [4.742, 0.581, 11.317], [3.993, 3.236, 0.188], [4.016, 0.818, 4.549], [10.603, 6.819, 11.134], [8.935, 8.382, 9.81], [3.352, 7.61, 9.116], [0.929, 6.61, 6.957], [5.5, 0.251, 8.683], [2.227, 1.513, 1.319], [4.594, 9.048, 7.745], [10.934, 3.18, 7.402], [2.638, 1.094, 9.606], [0.29, 0.196, 0.097], [6.936, 2.552, 5.903], [1.416, 3.054, 9.194], [8.915, 11.305, 10.871], [3.166, 5.048, 7.068], [5.613, 4.034, 7.237], [1.247, 4.539, 5.407], [0.562, 0.142, 2.783], [3.462, 8.401, 2.816], [1.501, 9.996, 7.514], [10.704, 11.02, 8.642], [6.124, 10.985, 6.094], [2.563, 7.866, 0.363], [9.187, 1.973, 6.346], [1.578, 6.011, 10.146], [2.757, 5.117, 2.037], [3.493, 9.866, 9.735], [4.104, 5.905, 10.946], [9.092, 11.285, 2.157], [6.006, 8.463, 4.908], [0.536, 6.38, 2.91], [1.226, 11.276, 5.081], [6.978, 6.291, 5.973], [10.343, 11.202, 4.512], [7.332, 9.345, 8.017], [7.948, 4.158, 7.358], [6.171, 7.323, 1.286], [6.303, 8.526, 10.287], [7.494, 6.53, 3.359], [0.432, 4.75, 0.813], [5.643, 10.994, 3.311], [10.867, 2.943, 5.031], [7.264, 6.707, 8.693], [9.64, 6.305, 7.2], [2.296, 10.269, 1.29], [4.803, 1.715, 2.506], [0.893, 8.463, 4.0], [5.672, 4.839, 1.706], [10.308, 2.132, 9.801], [0.733, 3.787, 3.221], [2.772, 6.691, 5.061], [8.094, 9.983, 4.209], [8.098, 1.243, 4.322], [10.024, 9.229, 0.64], [7.399, 9.668, 1.011], [3.702, 2.925, 8.577], [5.188, 6.331, 3.782], [3.12, 0.523, 6.684], [3.094, 9.488, 5.431]], "Si": [[0.085, 9.623, 8.229], [6.166, 8.744, 0.542], [10.3, 8.316, 10.662], [1.3, 0.187, 1.357], [10.807, 7.186, 6.531], [11.174, 3.226, 8.992], [7.464, 8.234, 9.197], [4.039, 3.696, 7.203], [2.039, 5.732, 6.14], [6.471, 6.941, 4.623], [1.139, 5.015, 2.245], [2.891, 6.872, 10.472], [0.172, 5.543, 10.775], [3.242, 8.982, 1.314], [6.151, 6.201, 2.434], [2.196, 10.618, 6.181], [8.848, 10.364, 0.853], [8.929, 11.299, 3.763]]}}, "run_times": ["melt and quench on the learned potential PET-MAD-S 1.6 (with VASP's single points, to correct its pressure), 6 runs (98 to 103 atoms): 5,834 to 8,604 s each on 4 vCPUs (AMD EPYC).", "r²SCAN+rVV10 relaxation in VASP, 6 runs (98 to 103 atoms): 591 to 3,650 s each on 16 vCPUs (AMD EPYC, Intel Xeon).", "r²SCAN response to a field in VASP, 4 runs (98 to 103 atoms): 833 to 1,812 s each on 16 vCPUs (AMD EPYC, Intel Xeon).", "r²SCAN response to a field in VASP (again, by damped steps, as the Born charges had missed their sum rule), 4 runs (98 to 103 atoms): 1,583 to 3,545 s each on 16 vCPUs (AMD EPYC, Intel Xeon).", "r²SCAN+rVV10 force constants in VASP, 4 runs (98 to 103 atoms): 649 to 1,206 s each on 16 vCPUs (AMD EPYC, Intel Xeon).", "r²SCAN+rVV10 elastic constants in VASP, 6 runs (98 to 103 atoms): 1,081 to 2,556 s each on 16 vCPUs (AMD EPYC).", "HSE06 levels in VASP, 4 runs (98 to 103 atoms): 126 to 302 s each on 16 vCPUs (AMD EPYC, Intel Xeon).", "r²SCAN optical spectrum in VASP, 4 runs (98 to 103 atoms): 419 to 775 s each on 16 vCPUs (AMD EPYC, Intel Xeon)."]}